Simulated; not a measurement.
{"property": "core-level binding energies and their shifts (XPS)", "surface": "hydroxylated anatase TiO₂(001), with 4.7 terminal OH per nm²", "species": "Si(nPr)(OMe)3 (trimethoxy(propyl)silane), adsorbed whole. 2 of its O are each bonded to 1 Ti of the surface; its Si is bonded to 1 O of the surface. It accepts 1 hydrogen bond. Within the slab 1 Ti–O bond formed.", "structure_from": "r²SCAN+rVV10 in our DFT code relaxed it, after a search with a learned potential. It's the lowest structure found in which the adsorbate stays whole, and its reactions, which may lead lower, weren't searched for. In that functional it lies at -1.74 eV from the clean slab and the free adsorbate.", "series": ["Core levels after adsorption of Si(nPr)(OMe)3 on hydroxylated crystalline oxides, changing the oxide"], "slab": "The slab was cut from the bulk crystal, with 4 trilayers, of which the lowest 2 are held. Split water has opened every third row of its Ti–O–Ti bridges, at places that were sought with the learned potential PET-MAD and ranked in r²SCAN+rVV10. Its back has the same ending, which is held too. Here its cell has 28 H, 81 O, 36 Ti, Si and 6 C in all, on 1.28 nm², which makes 0.78 of the added species per nm². The spacing of the opened rows is this cell's, and the slab leaves out the real clean face's reconstruction. One OH in six gives no hydrogen bond.", "definition": "A binding energy is the energy that takes one electron out of that atom's core shell, with the other electrons relaxed and the nuclei held, as in the main line of an X-ray photoelectron spectrum (XPS). It counts from the clean face's vacuum level, with the substrate's own lines held where they are on the clean face, as spectra are aligned in practice. A measured spectrum counts from the sample's Fermi level, and so lies several eV lower, so it's the distances between the lines here, the substrate's included, that compare with one. A shift is this line less the other, so that a positive one is a higher binding energy. Its initial-state part is the change in the depth of the shell's Kohn–Sham level without a hole, and its final-state part is the rest, which is negative where the hole is better screened. Satellites, multiplets and vibrations are left out.", "method": "Plane-wave PAW DFT in VASP 6.6.1, in r²SCAN, HSE06 and PBEsol, all on that one structure, with a cutoff of 450 eV, real-space projectors, Gaussian smearing of 0.05 eV, a shifted 2×2 mesh, and the Coulomb kernel cut off across the vacuum. The PAW files are H, O, Ti_sv, Si_GW and C. Each energy is the difference of two self-consistent total energies, with and without the hole (ΔSCF). The hole is spherical and has no spin, and the rest of the core is frozen. The runs have no spin. The electron leaves the slab. Our own classical correction turns the thin slab, with a hole in every cell, into a thick solid with one hole. It treats the hole as a charge in a layered dielectric (after Komsa and Pasquarello, Phys. Rev. Lett. 110, 095505, 2013), whose permittivity is the slab's own answer to a field in r²SCAN. With a hole the bands' fillings are held, with few or no empty bands, so VASP's warnings of too few bands and of their order are expected. The energy is minimised until a step gains under 3 meV, or for at most 16 steps (twice, if those still gain over 30), in PBEsol from the ground state's orbitals, and then in each other functional from the last one's. That aims at the state which grows out of the ground state, though where the hole pulls an empty level down, electrons can drift into it. HSE06 took one point of that mesh, plus r²SCAN's change from there to the whole mesh. Charges are Bader's, from critic2, and count the hole's own. They're only a rough guide to a shift, since a hole makes its atom's basin swell, and the border between two atoms of one element moves easily. So a species' gain of Bader electrons overstates what the hole draws from the slab, most of all where its atom is bonded to the surface. A bond here is a distance within about 0.4 Å of the sum of two covalent radii.", "scale": "The calculation gives only differences, so each functional is made to match one measured line of each element, which no shift depends on: Si 2p3/2 at 107.1 eV in SiH4 gas (our estimate from the 107.3 eV that Ozaki et al., 2016 give for Si 2p, which we take for the doublet's centre); O 1s at 539.9 eV in H2O gas (as given by Ozaki et al., 2016); C 1s at 290.84 eV in CH4 gas (as given by Wang and Chong, 2025); Ti 2p3/2 at 453.8 eV from the Fermi level in titanium (as given by the X-Ray Data Booklet), with HSE06 made to match r²SCAN on TiCl4 gas instead. ", "known_errors": "Our lab check was on OH, water and small molecules on oxides, half of them on TiO₂. r²SCAN missed 14 measured shifts between two lines of one element in one sample by 0.30 eV on average, or 11% of their mean size (HSE06 by 0.31 eV and PBEsol by 0.29 eV), and by 1.1 at most, and had the right sign in 14 of the 14 of 0.2 eV or more. It missed 4 distances between lines of unlike elements by 0.34 eV on average, or 0.16% (HSE06 by 0.26 eV and PBEsol by 0.53 eV), and by 0.5 at most. That met our own marks. It had no case like this one, with such a species on this sort of substrate, so these values' errors may be larger. A transition metal's own line in a compound is less sure: r²SCAN missed 6 measured shifts of Ti, Cr, Fe and Co between gases by 0.45 eV on average, or 18% (HSE06 by 0.30 eV). The scale of Ti is set in a metallic crystal, and carries over to other materials less well. On such scales r²SCAN's binding energies of gases were off from measurements by -0.1 to +0.1 eV for Sn, -1.2 to -0.3 eV for Ti, -1.1 to -0.3 eV for Cr, +0.3 to +0.4 eV for Fe and +0.2 to +0.9 eV for Co (at most 0.3%), and no other element was tested. A distance between such a line and another element's has that error too, and shifts between like compounds should be surer. On the molecules by which we chose the PAW files, r²SCAN's shifts differed on average from those of all-electron PySCF, whose whole core relaxes, by 0.18 eV for Si (7%; 6 molecules; 0.11 eV in the final-state part alone), 0.03 eV for O (2%; 8 molecules; 0.05 eV in the final-state part alone), 0.05 eV for C (1%; 10 molecules; 0.03 eV in the final-state part alone) and 0.09 eV for Ti (3%; 3 molecules; 0.10 eV in the final-state part alone). In tests on a few insulators and semiconductors, a line moved by 0.03 eV on average and 0.16 at most with the holes twice as far apart, at the same coverage (21 holes, in PBEsol); by 0.03 eV on average and 0.10 at most with a thicker slab (9 holes, in PBEsol); by 0.01 eV on average and 0.08 at most with a finer k-mesh (15 holes, in PBEsol); by 0.03 eV on average and 0.13 at most with a cutoff of 600 eV and exact projectors (9 holes, in r²SCAN). Between our thin slabs of one compound, the distance of the substrate's own lines from each other varies by up to about 0.4 eV (0.7 in SrTiO₃). No shift of a surface species from a free molecule was checked against measurements, and such a one also has the error of the face's vacuum level. The lines are for this coverage, and include the field of the species in the other cells. In three PBEsol tests outside metals, a quarter of the coverage moved a line by 0.14 to 0.37 eV, or 14 to 27% of the species' change to the vacuum level. A line also depends on its structure: bonds 0.02 Å shorter moved one molecule's Hf 4f by 0.22 eV.", "substrate": {"about": "Its own lines are of a hole on one atom near the clean slab's middle, which is only 5 Å under its outermost atoms, moved by their initial-state shifts to the mean of that element's atoms there.", "binding_energy_eV": {"Ti 2p3/2": {"r²SCAN": 463.5, "HSE06": 463.84, "PBEsol": 463.03}, "O 1s": {"r²SCAN": 535.65, "HSE06": 535.76, "PBEsol": 535.69}}, "standard_deviation_of_those_atoms'_levels_in_r²SCAN_eV": {"Ti": 0.06, "O": 0.12}, "electronic_permittivity_in_the_slab's_middle_in_r²SCAN": 5.7, "change_of_the_vacuum_level_from_the_clean_face's_in_r²SCAN_eV": -0.84}, "lines": [{"line": "Si 2p3/2", "atom": "Si1", "which_is": "Si in Si(nPr)(OMe)3, bonded to 3 O and C, and to O of the surface", "atoms_like_it_with_itself": 1, "bond_lengths_ang": {"O": [1.66, 1.81, 1.81], "C": [1.87], "surface O": [1.71]}, "height_over_the_clean_face's_outermost_heavy_atom_ang": 0.7, "binding_energy_eV": {"r²SCAN": 107.41, "HSE06": 107.5, "PBEsol": 107.19}, "shifts": [{"from": "free Si(nPr)(OMe)3's Si bonded to 3 O and C", "eV": {"r²SCAN": 0.28, "HSE06": 0.33, "PBEsol": 0.16}, "initial-state_part_in_r²SCAN_eV": 1.76, "final-state_part_in_r²SCAN_eV": -1.48}], "in_r²SCAN": {"bader_charge_without_and_with_the_hole_e": [3.1, 2.89], "species'_gain_of_bader_electrons_with_the_hole": 0.31, "correction_for_the_hole's_images_already_included_eV": 2.72}}, {"line": "O 1s", "atom": "O2", "which_is": "O in Si(nPr)(OMe)3, bonded to C and Si, and to Ti of the surface", "atoms_like_it_with_itself": 2, "bond_lengths_ang": {"C": [1.41], "Si": [1.81], "surface Ti": [2.06]}, "height_over_the_clean_face's_outermost_heavy_atom_ang": 0.4, "binding_energy_eV": {"r²SCAN": 537.63, "HSE06": 537.67, "PBEsol": 537.67}, "shifts": [{"from": "the substrate's own line", "eV": {"r²SCAN": 1.98, "HSE06": 1.92, "PBEsol": 1.98}, "initial-state_part_in_r²SCAN_eV": 0.61, "final-state_part_in_r²SCAN_eV": 1.37}, {"from": "free Si(nPr)(OMe)3's O bonded to C and Si", "eV": {"r²SCAN": -0.18, "HSE06": -0.1, "PBEsol": -0.24}, "initial-state_part_in_r²SCAN_eV": 1.67, "final-state_part_in_r²SCAN_eV": -1.85}], "in_r²SCAN": {"bader_charge_without_and_with_the_hole_e": [-1.32, -0.79], "species'_gain_of_bader_electrons_with_the_hole": 0.22, "correction_for_the_hole's_images_already_included_eV": 2.67}}, {"line": "C 1s", "atom": "C3", "which_is": "C in Si(nPr)(OMe)3, bonded to 3 H and O", "atoms_like_it_with_itself": 3, "bond_lengths_ang": {"H": [1.09, 1.09, 1.09], "O": [1.42]}, "height_over_the_clean_face's_outermost_heavy_atom_ang": 1.7, "binding_energy_eV": {"r²SCAN": 291.97, "HSE06": 292.03, "PBEsol": 291.85}, "shifts": [{"from": "free Si(nPr)(OMe)3's C bonded to 3 H and O (the mean of 3 such atoms, at 292.16 eV in r²SCAN, which lie from 292.09 to 292.29)", "eV": {"r²SCAN": -0.19, "HSE06": -0.16, "PBEsol": -0.26}, "initial-state_part_in_r²SCAN_eV": 1.03, "final-state_part_in_r²SCAN_eV": -1.22}], "in_r²SCAN": {"bader_charge_without_and_with_the_hole_e": [0.49, -0.58], "species'_gain_of_bader_electrons_with_the_hole": 0.13, "range_of_the_like_atoms'_initial-state_shifts_from_this_one_eV": [-0.2, 0.27], "correction_for_the_hole's_images_already_included_eV": 2.84}}, {"line": "O 1s", "atom": "O4", "which_is": "O in Si(nPr)(OMe)3, bonded to C and Si", "atoms_like_it_with_itself": 1, "bond_lengths_ang": {"C": [1.42], "Si": [1.66]}, "hydrogen_bonds": ["accepted from O, 2.06 Å from the H"], "height_over_the_clean_face's_outermost_heavy_atom_ang": 1.2, "binding_energy_eV": {"r²SCAN": 537.64, "HSE06": 537.63, "PBEsol": 537.68}, "shifts": [{"from": "the substrate's own line", "eV": {"r²SCAN": 1.98, "HSE06": 1.88, "PBEsol": 1.99}, "initial-state_part_in_r²SCAN_eV": 0.13, "final-state_part_in_r²SCAN_eV": 1.85}, {"from": "free Si(nPr)(OMe)3's O bonded to C and Si", "eV": {"r²SCAN": -0.12, "HSE06": -0.08, "PBEsol": -0.17}, "initial-state_part_in_r²SCAN_eV": 1.24, "final-state_part_in_r²SCAN_eV": -1.36}], "in_r²SCAN": {"bader_charge_without_and_with_the_hole_e": [-1.39, -0.79], "species'_gain_of_bader_electrons_with_the_hole": 0.16, "correction_for_the_hole's_images_already_included_eV": 2.78}}, {"line": "C 1s", "atom": "C5", "which_is": "C in Si(nPr)(OMe)3, bonded to 2 H, C and Si", "atoms_like_it_with_itself": 1, "bond_lengths_ang": {"H": [1.09, 1.1], "C": [1.53], "Si": [1.87]}, "height_over_the_clean_face's_outermost_heavy_atom_ang": 2.1, "binding_energy_eV": {"r²SCAN": 289.48, "HSE06": 289.56, "PBEsol": 289.53}, "shifts": [{"from": "free Si(nPr)(OMe)3's C bonded to 2 H, C and Si", "eV": {"r²SCAN": -0.31, "HSE06": -0.27, "PBEsol": -0.36}, "initial-state_part_in_r²SCAN_eV": 0.82, "final-state_part_in_r²SCAN_eV": -1.13}], "in_r²SCAN": {"bader_charge_without_and_with_the_hole_e": [-0.65, -1.34], "species'_gain_of_bader_electrons_with_the_hole": 0.16, "correction_for_the_hole's_images_already_included_eV": 2.93}}, {"line": "C 1s", "atom": "C6", "which_is": "C in Si(nPr)(OMe)3, bonded to 2 H and 2 C", "atoms_like_it_with_itself": 1, "bond_lengths_ang": {"H": [1.09, 1.1], "C": [1.52, 1.53]}, "height_over_the_clean_face's_outermost_heavy_atom_ang": 1.7, "binding_energy_eV": {"r²SCAN": 290.01, "HSE06": 290.08, "PBEsol": 290.0}, "shifts": [{"from": "free Si(nPr)(OMe)3's C bonded to 2 H and 2 C", "eV": {"r²SCAN": -0.56, "HSE06": -0.52, "PBEsol": -0.63}, "initial-state_part_in_r²SCAN_eV": 0.57, "final-state_part_in_r²SCAN_eV": -1.13}], "in_r²SCAN": {"bader_charge_without_and_with_the_hole_e": [0.07, -1.05], "species'_gain_of_bader_electrons_with_the_hole": 0.12, "correction_for_the_hole's_images_already_included_eV": 2.91}}, {"line": "C 1s", "atom": "C7", "which_is": "C in Si(nPr)(OMe)3, bonded to 3 H and C", "atoms_like_it_with_itself": 1, "bond_lengths_ang": {"H": [1.09, 1.09, 1.09], "C": [1.52]}, "height_over_the_clean_face's_outermost_heavy_atom_ang": 2.9, "binding_energy_eV": {"r²SCAN": 290.19, "HSE06": 290.24, "PBEsol": 290.16}, "shifts": [{"from": "free Si(nPr)(OMe)3's C bonded to 3 H and C", "eV": {"r²SCAN": -0.24, "HSE06": -0.2, "PBEsol": -0.3}, "initial-state_part_in_r²SCAN_eV": 0.66, "final-state_part_in_r²SCAN_eV": -0.9}], "in_r²SCAN": {"bader_charge_without_and_with_the_hole_e": [-0.04, -1.1], "species'_gain_of_bader_electrons_with_the_hole": 0.1, "correction_for_the_hole's_images_already_included_eV": 3.1}}, {"line": "Ti 2p3/2", "atom": "Ti8", "which_is": "surface Ti bonded to 5 O, and to O of the species", "atoms_like_it_with_itself": 2, "bond_lengths_ang": {"O": [1.78, 1.92, 1.93, 2.02, 2.02], "species O": [2.04]}, "height_over_the_clean_face's_outermost_heavy_atom_ang": -1.6, "doubt": "Its energy was slow to settle, probably as electrons drifted into a level that the hole pulls down. So every functional's value may include some or all of that transfer, and a measured line may be split, or lie higher. ", "binding_energy_eV": {"r²SCAN": 463.41, "HSE06": 463.74, "PBEsol": 462.96}, "shifts": [{"from": "the substrate's own line", "eV": {"r²SCAN": -0.09, "HSE06": -0.1, "PBEsol": -0.08}, "initial-state_part_in_r²SCAN_eV": -0.21, "final-state_part_in_r²SCAN_eV": 0.12}], "in_r²SCAN": {"bader_charge_without_and_with_the_hole_e": [2.33, 2.12], "range_of_the_like_atoms'_initial-state_shifts_from_this_one_eV": [0.0, 0.28], "correction_for_the_hole's_images_already_included_eV": 2.46}}, {"line": "O 1s", "atom": "O9", "which_is": "surface O bonded to 2 Ti, and to Si of the species", "atoms_like_it_with_itself": 1, "bond_lengths_ang": {"Ti": [1.95, 2.02], "species Si": [1.71]}, "height_over_the_clean_face's_outermost_heavy_atom_ang": -0.9, "binding_energy_eV": {"r²SCAN": 536.42, "HSE06": 536.52, "PBEsol": 536.43}, "shifts": [{"from": "the substrate's own line", "eV": {"r²SCAN": 0.77, "HSE06": 0.76, "PBEsol": 0.75}, "initial-state_part_in_r²SCAN_eV": 0.0, "final-state_part_in_r²SCAN_eV": 0.77}], "in_r²SCAN": {"bader_charge_without_and_with_the_hole_e": [-1.37, -0.84], "correction_for_the_hole's_images_already_included_eV": 2.51}}, {"line": "Ti 2p3/2", "atom": "Ti10", "which_is": "surface Ti bonded to 6 O", "atoms_like_it_with_itself": 1, "bond_lengths_ang": {"O": [1.8, 1.83, 1.94, 2.02, 2.11, 2.17]}, "height_over_the_clean_face's_outermost_heavy_atom_ang": -1.4, "binding_energy_eV": {"r²SCAN": 463.32, "HSE06": 463.59, "PBEsol": 462.88}, "shifts": [{"from": "the substrate's own line", "eV": {"r²SCAN": -0.18, "HSE06": -0.25, "PBEsol": -0.15}, "initial-state_part_in_r²SCAN_eV": -0.46, "final-state_part_in_r²SCAN_eV": 0.28}], "in_r²SCAN": {"bader_charge_without_and_with_the_hole_e": [2.33, 2.13], "correction_for_the_hole's_images_already_included_eV": 2.43}}, {"line": "O 1s", "atom": "O11", "which_is": "surface O bonded to H and 2 Ti", "atoms_like_it_with_itself": 1, "bond_lengths_ang": {"H": [0.97], "Ti": [1.92, 2.17]}, "height_over_the_clean_face's_outermost_heavy_atom_ang": -1.3, "binding_energy_eV": {"r²SCAN": 537.06, "HSE06": 537.16, "PBEsol": 536.98}, "shifts": [{"from": "the substrate's own line", "eV": {"r²SCAN": 1.41, "HSE06": 1.4, "PBEsol": 1.29}, "initial-state_part_in_r²SCAN_eV": 0.25, "final-state_part_in_r²SCAN_eV": 1.16}], "in_r²SCAN": {"bader_charge_without_and_with_the_hole_e": [-1.26, -0.84], "correction_for_the_hole's_images_already_included_eV": 2.44}}], "agreement_of_the_functionals": {"shifts_whose_sign_they_agree_on": 10, "shifts_whose_sign_they_disagree_on": 0, "other_shifts_within_0.1_eV_of_zero_in_one_or_more": 3, "their_mean_span": "0.10 eV, or 15% of the shifts' mean size"}, "clean_face's_top_atoms'_binding_energies_in_r²SCAN_eV": ["O bonded to H and Ti, 0.1 Å deep: 536.17", "O bonded to H and Ti, 0.1 Å deep: 536.97", "Ti bonded to 5 O, 1.7 Å deep: 463.21", "O bonded to 2 Ti, 0.9 Å deep: 535.73", "O bonded to 3 Ti, 1.9 Å deep: 535.79", "O bonded to 3 Ti, 3.5 Å deep: 535.63"], "structure": {"about": "In Å, with z along the outward normal. The atoms with lines are numbered, and the rest of the species and the slab's nearest atoms follow.", "cell_ang": [[11.325, 0.0, 0.0], [0.0, 11.325, 0.0], [0.0, 0.0, 25.0]], "atoms": ["Si1 0.00 0.00 0.00", "O2 -0.12 1.78 -0.30", "C3 2.47 -0.77 0.99", "O4 1.58 0.20 0.47", "C5 -1.21 -0.08 1.42", "C6 -2.63 -0.51 1.01", "C7 -3.57 -0.68 2.20", "Ti8 -0.40 -1.92 -2.31", "O9 -0.40 -0.01 -1.66", "Ti10 -0.42 -5.49 -2.16", "O11 -0.72 3.69 -2.05", "H -4.57 -0.97 1.87", "H -3.20 -1.44 2.88", "H -3.66 0.26 2.75", "H -2.58 -1.45 0.45", "H -3.04 0.23 0.33", "H -1.27 0.89 1.92", "H -0.83 -0.78 2.17", "C 0.20 2.76 0.67", "H -0.72 3.21 1.06", "H 0.85 3.52 0.24", "H 0.72 2.29 1.51", "H 3.48 -0.36 0.95", "H 2.23 -1.01 2.03", "H 2.45 -1.70 0.40", "C 0.10 -2.86 0.63", "O 0.01 -1.79 -0.31", "H 0.36 -2.47 1.61", "H -0.85 -3.39 0.68", "H 0.87 -3.56 0.30", "H -1.68 3.74 -1.91", "O -0.45 -3.69 -2.09", "O -0.49 -5.64 -0.34", "H -0.61 -6.51 0.04", "O 1.46 -1.80 -2.78", "Ti -0.39 1.82 -2.34", "O -2.27 -1.76 -2.74", "O 1.45 -5.69 -2.64", "O -0.42 -1.82 -4.32", "O -2.37 -5.65 -2.63", "H 2.69 1.86 -0.05", "O -0.44 -5.71 -4.26", "O -4.29 -0.21 -1.67", "O -2.29 1.65 -2.74", "O 3.40 -0.22 -1.79", "O -4.04 2.52 -0.82", "H 3.42 4.00 -0.67", "O 3.27 2.36 -0.66", "O 1.48 1.84 -2.71", "O 3.24 -3.58 -1.66", "O -0.40 1.82 -4.29", "Ti 3.36 -1.94 -2.47", "Ti 1.43 -1.88 -4.73", "Ti -2.26 -1.88 -4.71"]}, "run_times": ["the ground state of a slab in VASP, in PBEsol and then r²SCAN, with its answer to a field (152 atoms): 1,486 s on 16 vCPUs (Intel Xeon).", "the ground state of a slab in VASP, in PBEsol and then r²SCAN and then HSE06 (152 atoms): 4,167 s on 16 vCPUs (Intel Xeon).", "a core hole of a slab in VASP, in PBEsol and then r²SCAN, 11 runs (152 atoms): 658 to 1,125 s each on 16 vCPUs (AMD EPYC, Intel Xeon).", "a core hole of a slab in VASP, in PBEsol and then r²SCAN and then HSE06, 11 runs (152 atoms): 2,257 to 4,049 s each on 16 vCPUs (AMD EPYC, Intel Xeon)."]}